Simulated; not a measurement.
{"formula": "BaSrMgSi2O7", "space_group": "P2_1", "property": "point defect", "of": {"defect": "K on Ba's site"}, "method": {"name": "HSE06 supercell at one k-point, with the atoms held where r²SCAN left them after a search in PBEsol, and corrected for its size", "program": "VASP 6.6.1, with our DFT code for the band gap and the permittivities, and pydefect 0.10.1 for the correction", "known_error": "Only two deep acceptors' levels were checked, which were 0.06 and 0.13 eV deeper than measured; it binds localised holes less deeply than our study in r²SCAN, by up to 2 eV in the widest gaps."}, "notes": ["Charges from +1 to −1 were calculated, in a supercell of 48 atoms whose images lie 9.6 Å apart. There, at one mean-value k-point, away from Γ, VASP relaxed nine defect structures with PBEsol, and then, with r²SCAN, the best at each charge that the defect held. A relaxation stops, often at its first step in the second functional, once it is predicted to gain under 4 meV more in the first or 8 meV in the second, and that gain is counted. One that runs out of steps may have up to 50 meV left. The size correction (after Kumagai and Oba) uses a static permittivity of 7.1 to 8.4 by axis.", "Only the nearest neighbours are listed, so longer bonds may be left out.", "The remaining notes are on the crystal's structure and ground state.", "The gap in r²SCAN is typically 20 to 30% too narrow, by our tests."], "caution": "Some of these results are doubtful; see the notes after them.", "values": {"host_band_gap_eV": 6.3, "stable_charges": [0, -1], "further_charges_may_be_stable": true, "transition_levels": [{"charges": "0/-1", "above_valence_band_eV": 0.64, "below_conduction_band_eV": 5.66}]}, "structure": {"cell": {"a": 5.275, "b": 8.122, "c": 8.126, "beta": 90.91}, "sites": [["Ba", "2a", 0.0131, 0, 0.0881], ["Sr", "2a", 0.0042, 0.6662, 0.4162], ["Mg", "2a", 0.4979, 0.8335, 0.747], ["Si", "2a", 0.4446, 0.4708, 0.6016], ["Si", "2a", 0.4562, 0.1952, 0.8767], ["O", "2a", 0.2397, 0.6911, 0.1273], ["O", "2a", 0.2513, 0.9727, 0.4045], ["O", "2a", 0.2953, 0.4111, 0.4347], ["O", "2a", 0.3109, 0.0274, 0.8189], ["O", "2a", 0.3122, 0.642, 0.6613], ["O", "2a", 0.3357, 0.2551, 0.0503], ["O", "2a", 0.3492, 0.3333, 0.7404]], "relaxed_in": "r²SCAN", "starting_structure": "a calculated one from the Materials Project"}, "ground_state": {"method": "r²SCAN", "program": "our DFT code", "energy_above_hull_meV_per_atom": 1, "magnetic_order": "none"}, "notes_on_the_results": {"notes": ["VASP then ran HSE06 on two of the defect's structures and on the perfect cell, with the atoms held. Those are the states that were stable in r²SCAN or might become so, and the hybrid hasn't tested any other charge. The valence-band top is the perfect cell's highest level, moved by r²SCAN's step from its k-point to the true top, and the gap of 6.3 eV is HSE06's by our DFT code.", "As the Fermi level rises through the gap, the defect's charge goes from 0 to −1. (0/−1) lies 0.64 eV above the valence-band top and 5.66 eV below the conduction-band bottom. No positive state was found to be stable in the gap (but no starting structure put a second hole into the first one's distortion).", "Counting from the valence-band top, the study from r²SCAN's energies, in the same gap, has (0/−1) at 1.59 eV. That study's energy at a charge of 0 isn't plain r²SCAN's, whose self-interaction tends to spread a carrier. The trapped hole's energy is taken from its orbital, as calculated in the same structure without that carrier.", "At a charge of −1, it has 8 O at 2.71 to 3.05 Å, where Ba had 8 O at 2.68 to 2.92 Å. At a charge of 0, with one unpaired electron and 66% of the atoms' spin on one O, it has 8 O at 2.71 to 2.95 Å, where Ba had 8 O at 2.68 to 2.92 Å.", "With self-interaction taken out, the study in r²SCAN traps a hole 1.59 eV from the valence-band top, at a charge of 0. Methods can differ by half an eV or more on such a carrier, even on one structure.", "HSE06 often makes so wide a gap too narrow, by a few tenths of an eV or, in the widest, by over 2 eV, so levels may lie further from one edge or both than is given, and one just inside the true gap may be missed."]}, "run_times": {"this_property": ["Our DFT code, r²SCAN single point (24 atoms, 24 k-points): 21 s on 4 vCPUs (Intel Xeon).", "Our DFT code, HSE06 single point (24 atoms, 16 k-points): 82 s on 16 vCPUs (Intel Xeon).", "Our DFT code, r²SCAN single point with band energies (24 atoms, 54 k-points, bands at 4 k-points): 32 s on 4 vCPUs (Intel Xeon).", "Our DFT code, r²SCAN DFPT Γ-point phonons, permittivity and Born charges with their ground state (24 atoms, 24 k-points, further k-points of its own for the field's response): 59 s on 16 vCPUs (AMD EPYC).", "pydefect, finite-size charge corrections, 18 runs: 2 s each on 4 vCPUs, summing to 36 s.", "Its runs, timed or not, include those on the perfect crystal, and the semilocal search for the defect's structures."]}}